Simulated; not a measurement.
{"formula": "CaAgRuF6", "space_group": "P4_2nm", "property": "a calculation that gave no result", "of": {"calculation": "magnetocrystalline anisotropy", "settings": {"functional": "r2SCAN", "self-consistent": false}}, "method": {"name": "magnetocrystalline anisotropy, for the crystal as relaxed in r²SCAN", "program": "dft"}, "notes": ["The remaining notes are on the crystal's structure and ground state.", "r²SCAN can choose the wrong magnetic order, or give one to a crystal that really has none."], "caution": "The crystal's structure or ground state is in some doubt; see the notes after the results.", "structure": {"cell": {"a": 5.111, "c": 10.389}, "sites": [["Ag", "2a", 0, 0, 0], ["Ca", "2a", 0, 0, 0.3299], ["Ru", "2a", 0, 0, 0.6651], ["F", "4c", 0.1764, 0.1764, 0.5142], ["F", "4c", 0.1905, 0.1905, 0.8071], ["F", "4c", 0.2252, 0.2252, 0.1734]], "relaxed_in": "r²SCAN", "starting_structure": "a calculated one from the Alexandria database"}, "ground_state": {"method": "r²SCAN", "program": "dft", "energy_above_hull_meV_per_atom": 70, "magnetic_order": "ferromagnetic", "kind_of_order_is_decided_in_this_method": false}, "notes_on_the_results": {"notes": ["The anisotropy is not settled, since the spins' response to spin–orbit coupling could not be solved in second variation. Self-consistent runs, which don't need that response, weren't made.", "The remaining notes are on the crystal's structure and ground state.", "The magnetic order is undecided, since the lowest states are too close to rank with confidence.", "Without a U, the gap in r²SCAN of a compound with moments on an open d shell can be several times too narrow.", "The ground state leaves out spin–orbit coupling, which is strong on Ru, and can change or remove the moments, and with them the order and any gap."]}, "run_times": {"this_calculation": ["r²SCAN single point with force-theorem magnetic anisotropy, stopped by an error (18 atoms, 64 k-points, spin-polarised): 49 s on 16 vCPUs (AMD EPYC).", "r²SCAN single point (18 atoms, 64 k-points, spin-polarised): 45 s on 4 vCPUs (Intel Xeon).", "pymatgen, Ewald sums of magnetic dipoles: 1 s on 4 vCPUs (Intel Xeon).", "Together these used 16 vCPU-minutes."]}}